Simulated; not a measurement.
{"formula": "Ca5Ga2N4", "space_group": "Cmce", "property": "phonon spectrum", "method": {"name": "harmonic phonons by finite displacements in r²SCAN", "program": "The DFT code for the forces and phonopy 4.13 for the interpolation, with our own scripts for the force constants and sums", "known_error": "In our tests on crystals that r²SCAN makes magnetic metals, the highest optical frequency at Γ, without any longitudinal shift, was typically 4% from the measured one and at worst 19% (12 crystals), but it gave a stable ferromagnet (hcp Co) a large imaginary mode in two programs."}, "notes": ["The force constants are from frozen waves at 12 distinct wavevectors, on a superlattice that is at least 19 Å across.", "The k-mesh stands for a supercell 36 Å across, and not the 48 or more that we aim at in a metal, to keep within our limits on one calculation's memory and time.", "The electrons are smeared by 0.15 eV, which weakens any anomaly that comes from the Fermi surface.", "The sums over the modes are given whether or not the crystal survives to each temperature, and leave out anharmonicity, thermal expansion, the electrons' part and the spins' part.", "The k-points can move a metal's low modes far: in our tests a denser mesh raised one by half in one metal, and made a large imaginary one real in another.", "The spectrum is that of this magnetic state, and weak moments that the real metal lacks could hide an instability.", "An instability that the Fermi surface causes between the calculated wavevectors could be missed, as could a weak one to a uniform strain.", "The Debye temperature is that of a Debye spectrum with the same mean frequency, and can lie far from the usual one, which rests on the sound waves.", "The dispersion's lines are in the reciprocal axes of the conventional cell, and run from Γ up to the wave that doubles the primitive cell. A point with * is interpolated, which is least sure for the lowest branches, and can make a real mode imaginary.", "Wavevectors q are in the reciprocal axes of the conventional cell. After ≡ comes the shortest equivalent one.", "The remaining notes are on the crystal's structure and ground state.", "r²SCAN can give a metal moments that are too large, or that the real one lacks, and can choose the wrong order."], "caution": "The crystal's structure or ground state is in some doubt; see the notes after the results.", "values": {"has_imaginary_modes": false, "highest_frequency_cm-1": 578, "optical_frequencies_at_gamma_cm-1": [74, 80, 81, 89, 100, 108, 109, 123, 134, 141, 153, 159, 163, 166, 174, 179, 181, 187, 188, 193, 201, 209, 211, 211, 213, 217, 219, 221, 222, 236, 252, 255, 260, 263, 280, 283, 283, 288, 296, 334, 334, 336, 342, 346, 349, 354, 356, 357, 357, 357, 358, 388, 405, 422, 448, 486, 487, 498, 499, 520, 523, 567, 570], "frequencies_at_zone_boundary_cm-1": {"q = (0, 0, 1/2)": [44, 44, 46, 46, 69, 69, 95, 95, 110, 110, 127, 127, 150, 150, 163, 163, 174, 174, 178, 178, 191, 191, 195, 195, 199, 199, 213, 213, 218, 218, 229, 229, 240, 240, 253, 253, 275, 275, 286, 286, 290, 290, 334, 334, 339, 339, 349, 349, 353, 353, 358, 358, 360, 360, 392, 392, 439, 439, 486, 486, 499, 499, 523, 523, 568, 568], "q = (1/2, 1/2, 0)": [60, 60, 88, 88, 98, 98, 111, 111, 133, 133, 140, 140, 146, 146, 159, 159, 161, 161, 165, 165, 168, 168, 186, 186, 191, 191, 201, 201, 213, 213, 237, 237, 252, 252, 265, 265, 283, 283, 298, 298, 314, 314, 341, 341, 346, 346, 367, 367, 373, 373, 380, 380, 401, 401, 422, 422, 464, 464, 490, 490, 518, 518, 537, 537, 552, 552], "q = (1/2, 1/2, 1/2)": [60, 60, 88, 88, 96, 96, 110, 110, 132, 132, 140, 140, 148, 148, 160, 160, 161, 161, 166, 166, 169, 169, 183, 183, 194, 194, 198, 198, 217, 217, 235, 235, 255, 255, 261, 261, 291, 291, 291, 291, 314, 314, 343, 343, 344, 344, 367, 367, 377, 377, 379, 379, 402, 402, 419, 419, 464, 464, 490, 490, 518, 518, 538, 538, 551, 551], "q = (1, 0, 0) ≡ (0, 1, 0)": [91, 95, 96, 98, 99, 109, 113, 121, 128, 128, 129, 138, 138, 138, 141, 150, 154, 157, 161, 172, 172, 175, 179, 186, 187, 201, 206, 210, 213, 214, 218, 232, 240, 244, 252, 265, 268, 272, 274, 288, 290, 291, 332, 334, 336, 339, 349, 351, 356, 356, 358, 359, 366, 367, 389, 411, 415, 434, 494, 498, 508, 521, 524, 532, 574, 578], "q = (1, 0, 1/2) ≡ (0, 1, 1/2)": [96, 96, 102, 102, 103, 103, 108, 108, 123, 123, 134, 134, 139, 139, 148, 148, 158, 158, 173, 173, 174, 174, 180, 180, 186, 186, 208, 208, 212, 212, 235, 235, 244, 244, 248, 248, 271, 271, 286, 286, 289, 289, 333, 333, 338, 338, 351, 351, 353, 353, 363, 363, 364, 364, 395, 395, 429, 429, 496, 496, 512, 512, 531, 531, 576, 576]}, "dispersion_cm-1": {"(ζ, 0, 0)": {"ζ = 0": [0, 0, 0, 74, 80, 81, 89, 100, 108, 109, 123, 134, 141, 153, 159, 163, 166, 174, 179, 181, 187, 188, 193, 201, 209, 211, 211, 213, 217, 219, 221, 222, 236, 251, 255, 260, 263, 280, 283, 283, 288, 296, 334, 334, 336, 342, 346, 349, 354, 356, 357, 357, 357, 358, 388, 405, 422, 448, 486, 487, 498, 499, 520, 523, 567, 570], "ζ = 1/2": [63, 64, 91, 95, 95, 97, 110, 111, 124, 128, 131, 135, 148, 156, 157, 157, 158, 168, 169, 169, 169, 173, 184, 190, 191, 194, 195, 199, 208, 211, 232, 247, 248, 252, 261, 270, 285, 289, 294, 301, 305, 321, 339, 346, 347, 347, 369, 370, 371, 372, 378, 381, 392, 400, 417, 431, 459, 469, 487, 492, 514, 523, 541, 542, 546, 551], "ζ = 1": [91, 95, 96, 98, 99, 109, 113, 121, 128, 128, 129, 138, 138, 138, 141, 150, 154, 157, 161, 172, 172, 175, 179, 186, 187, 201, 206, 210, 213, 214, 218, 232, 240, 244, 252, 265, 268, 272, 274, 288, 290, 291, 332, 334, 336, 339, 349, 351, 356, 356, 358, 359, 366, 367, 389, 411, 415, 434, 494, 498, 508, 521, 524, 532, 574, 578]}, "(0, ζ, 0)": {"ζ = 0": [0, 0, 0, 74, 80, 81, 89, 100, 108, 109, 123, 134, 141, 153, 159, 163, 166, 174, 179, 181, 187, 188, 193, 201, 209, 211, 211, 213, 217, 219, 221, 222, 236, 251, 255, 260, 263, 280, 283, 283, 288, 296, 334, 334, 336, 342, 346, 349, 354, 356, 357, 357, 357, 358, 388, 405, 422, 448, 486, 487, 498, 499, 520, 523, 567, 570], "ζ = 1/2": [54, 57, 84, 86, 89, 93, 103, 104, 116, 123, 134, 134, 137, 146, 151, 153, 163, 167, 170, 173, 178, 183, 187, 193, 196, 205, 209, 211, 212, 215, 219, 227, 246, 248, 256, 264, 268, 276, 277, 286, 289, 289, 333, 334, 336, 341, 349, 351, 353, 356, 357, 358, 364, 364, 387, 411, 416, 440, 486, 491, 511, 515, 516, 524, 570, 573], "ζ = 1": [91, 95, 96, 98, 99, 109, 113, 121, 128, 128, 129, 138, 138, 138, 141, 150, 154, 157, 161, 172, 172, 175, 179, 186, 187, 201, 206, 210, 213, 214, 218, 232, 240, 244, 252, 265, 268, 272, 274, 288, 290, 291, 332, 334, 336, 339, 349, 351, 356, 356, 358, 359, 366, 367, 389, 411, 415, 434, 494, 498, 508, 521, 524, 532, 574, 578]}, "(0, 0, ζ)": {"ζ = 0": [0, 0, 0, 74, 80, 81, 89, 100, 108, 109, 123, 134, 141, 153, 159, 163, 166, 174, 179, 181, 187, 188, 193, 201, 209, 211, 211, 213, 217, 219, 221, 222, 236, 251, 255, 260, 263, 280, 283, 283, 288, 296, 334, 334, 336, 342, 346, 349, 354, 356, 357, 357, 357, 358, 388, 405, 422, 448, 486, 487, 498, 499, 520, 523, 567, 570], "ζ = 1/4*": [23, 23, 37, 62, 66, 88, 94, 98, 100, 113, 124, 131, 145, 153, 163, 164, 164, 173, 180, 181, 187, 191, 193, 198, 203, 206, 211, 215, 217, 218, 225, 228, 234, 251, 252, 254, 269, 279, 284, 285, 288, 294, 334, 334, 337, 341, 347, 350, 353, 355, 356, 358, 358, 360, 389, 399, 429, 446, 486, 486, 498, 499, 521, 523, 567, 570], "ζ = 1/2": [44, 44, 46, 46, 69, 69, 95, 95, 110, 110, 127, 127, 150, 150, 163, 163, 174, 174, 178, 178, 191, 191, 195, 195, 199, 199, 213, 213, 218, 218, 229, 229, 240, 240, 253, 253, 275, 275, 286, 286, 290, 290, 334, 334, 339, 339, 349, 349, 353, 353, 358, 358, 360, 360, 392, 392, 439, 439, 486, 486, 499, 499, 523, 523, 568, 568]}}, "density_of_states": {"bin_width_cm-1": 40, "percent_of_modes": [0, 3, 10, 11, 15, 9, 8, 7, 10, 9, 3, 2, 6, 4, 2]}, "mean_frequency_cm-1": 271, "mean_frequency_by_element_cm-1": {"Ca": 205, "Ga": 168, "N": 404}, "debye_temperature_of_the_mean_frequency_K": 519, "widest_gap_cm-1": 13, "branch_groups": [{"branches": 42, "range_cm-1": [0, 321], "kinetic_energy_percent": {"Ca": 68, "Ga": 27}}, {"branches": 16, "range_cm-1": [332, 471], "kinetic_energy_percent": {"N": 90}}, {"branches": 8, "range_cm-1": [484, 578], "kinetic_energy_percent": {"N": 92}}], "zero_point_energy_meV_per_atom": 50.3, "vibrational_free_energy_meV_per_atom": {"50 K": 50, "100 K": 48, "200 K": 37, "298 K": 16, "600 K": -86, "1000 K": -279}, "vibrational_entropy_J_per_K_mol_atoms": {"50 K": 1.5, "100 K": 6.1, "200 K": 16.0, "298 K": 23.9, "600 K": 39.8, "1000 K": 52.2}, "isochoric_heat_capacity_J_per_K_mol_atoms": {"50 K": 3.6, "100 K": 10.2, "200 K": 18.1, "298 K": 21.2, "600 K": 23.9, "1000 K": 24.6}, "isochoric_specific_heat_at_298_K_J_per_g_K": 0.59, "mean_on_site_force_constant_N_per_m": {"Ca": 113, "Ga": 156, "N": 144}, "rms_displacement_along_one_axis_at_298_K_Å": {"Ca": 0.089, "Ga": 0.086, "N": 0.082}, "rms_displacement_along_one_axis_at_0_K_Å": {"Ca": 0.049, "Ga": 0.043, "N": 0.058}, "rms_displacement_by_axis_at_298_K_Å": {"Ca": {"a": 0.092, "b": 0.088, "c": 0.087}, "Ga": {"a": 0.106, "b": 0.072, "c": 0.075}, "N": {"a": 0.087, "b": 0.078, "c": 0.081}}}, "structure": {"cell": {"a": 4.845, "b": 11.107, "c": 14.264}, "sites": [["Ca", "4a", 0, 0, 0], ["Ca", "8f", 0, 0.1157, 0.3267], ["Ca", "8f", 0, 0.2283, 0.5802], ["Ga", "8f", 0, 0.0929, 0.808], ["N", "8f", 0, 0.0794, 0.1572], ["N", "8f", 0, 0.1943, 0.9191]], "relaxed_in": "r²SCAN", "starting_structure": "a calculated one from the Materials Project"}, "ground_state": {"method": "r²SCAN", "program": "dft", "energy_above_hull_meV_per_atom": 0, "magnetic_order": "ferromagnetic", "kind_of_order_is_decided_in_this_method": false}, "notes_on_the_results": {"notes": ["The zone's boundary is listed only where a wave doubles the cell. The softest mode there has 44% of its kinetic energy on Ca, 43% on Ga and 13% on N, and moves the atoms mostly along a. Ga moves furthest.", "The forces are those of its calculated ferromagnetic order at 0 K.", "The remaining notes are on the crystal's structure and ground state.", "The magnetic order is undecided, since a rougher run with opposed spins, which are slight within the atomic spheres, ended near or below parallel spins and wasn't followed up."]}, "run_times": {"this_property": ["r²SCAN single point, 94 runs (spin-polarised): from 20 s (22 atoms, 96 k-points) to 2.8 min (44 atoms, 48 k-points) on 16 vCPUs (AMD EPYC), summing to 2.8 h.", "r²SCAN single point, 107 runs (88 atoms, 24 k-points, spin-polarised): 1.9 to 9.7 min each on 16 vCPUs, summing to 7.7 h.", "phonopy, phonon spectrum and thermal properties from given force constants (22 atoms): 3 s on 4 vCPUs (AMD EPYC).", "phonopy, phonon density of states from given force constants (22 atoms): 2 s on 4 vCPUs (AMD EPYC).", "phonopy, phonon dispersion from given force constants (22 atoms): 2 s on 4 vCPUs (AMD EPYC).", "Together these used 167 vCPU-hours."]}}